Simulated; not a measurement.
{"fragment": "Si2", "formula": "Si2", "face": "Mo(321)", "about": "Part of a survey of atoms and small clusters of C, B, Si and P, some with N or O, which a precursor or co-reactant might leave in the thermal atomic layer deposition of Mo on itself. The slab was cut from the crystal at rev-vdW-DF2's lattice (a = 3.149 Å), and is 8.2 Å thick, with its lowest 45% of atoms held. It has narrow (110) terraces, between close-packed steps. In rev-vdW-DF2's tests of this slab with Cl, CO and an adatom, a finer k-mesh than the energies' moved an energy of adsorption by up to 0.02 eV (0.9%), a wider cell (where the site was the same) by 0.010 eV (0.5%), and more held layers by 0.007 eV (0.4%), where the percentages are of those energies' mean size.", "method": "Plane-wave PAW DFT. rev-vdW-DF2 made the structures and vibrations, from starts that learned potentials proposed, and r²SCAN+rVV10, optB88-vdW and RPBE are single points on those structures. optB88-vdW is close kin to rev-vdW-DF2, so their agreement shows little, and RPBE has no dispersion, so it binds large fragments too weakly. A star marks what is adsorbed. Each fragment is alone in its cell on a clean face, where a film that grows is crowded and rough. Energies are electronic, with no zero-point energy unless they say so. The slab is Mo66, with its lowest 30 atoms held, in a cell of 1.11 nm² by 22.5 Å, with a dipole correction. Its k-mesh is 2×2 shifted for structures and 3×3 for energies, which are extrapolated from a Gaussian smearing of 0.2 eV. Each energy had a search for lower electronic states. rev-vdW-DF2's also tested for a magnet, and the other methods have spin only where it found one. Free molecules and solids were relaxed in rev-vdW-DF2 too, in cells and meshes of their own, and each method has one cutoff for them and the slab. Atoms count as bonded within 1.22 times the sum of their covalent radii plus 0.1 Å, and hollows of different stacking aren't told apart. Wavenumbers are with the slab held still, so by the reduced mass the stretch of a bond to one of its atoms is too low, by up to about half where that atom is much the lighter.", "search": "The learned potential PET-MAD relaxed 40 starts, which were made by docking it at random sites. It then tried 16 changes to the lowest. Another learned potential relaxed 48 more starts. DFT relaxed 2 of the proposed structures.", "known_errors": ["Against 9 binding energies of H, O and small molecules on Ru, Rh and Ir, derived from measurements, the mean absolute error was 0.33 eV (29% of the mean size) in rev-vdW-DF2, 0.49 (43%) in r²SCAN+rVV10, 0.33 (29%) in optB88-vdW and 0.29 (25%) in RPBE. In rev-vdW-DF2, all of them were too strong. RPBE's error is mostly that of NH₃ and two alkanes, which it binds too weakly or not at all. In rev-vdW-DF2, 7 differences between them of over 0.2 eV (0.61 on average) were 25% off, and 100% had the right sign. So rev-vdW-DF2 missed our pass mark (0.2 eV and 25%, with differences under 50% off and 85% right in sign). Trends between faces are barely tested. No measured case had a halogen, a precursor or a large ligand, or was on Mo or a compound.", "No measured case had B, Si, P, a bare cluster or a C–C scission, and the error in an energy of formation grows with each atom.", "A random 75 early fragments were searched again, about three times as hard and from another seed. In rev-vdW-DF2 that found a state over 0.1 eV lower (3% of a mean formation energy) in 6 of them, by at most 0.8 eV. The larger ones among them had had about 50 to 65 starts on PET-MAD, where later ones have 112."], "first_starts_that_became_something_else_on_PET-MAD": {"2 Si*": 6}, "formation_energy_eV": {"reaction": "2 SiH4(g) → Si2* + 4 H2(g)", "rev-vdW-DF2": -3.45, "r²SCAN+rVV10": -3.65, "optB88-vdW": -3.08, "RPBE": -2.89, "range": "0.76 eV, 23% of their mean size (0.57 eV without RPBE)", "signs": "agree"}, "formation_energy_per_atom_eV": {"rev-vdW-DF2": -1.73, "r²SCAN+rVV10": -1.83, "optB88-vdW": -1.54, "RPBE": -1.45}, "in_rev-vdW-DF2": {"bonded": "Si to 6 Mo (×2)", "bonds_to_the_slab_Å": {"Si1–Mo(s)": [2.53, 2.6, 2.65, 2.88, 2.99, 3.0], "Si2–Mo(s)": [2.53, 2.55, 2.58, 2.92, 3.06, 3.07]}, "own_bonds_Å": {"Si1–Si2": 2.65}, "bader_charge_e": -0.7, "bader_charges_e": {"Si1": -0.32, "Si2": -0.38}, "work_function_eV": {"clean": 4.45, "with_it": 4.6}, "d_band_centre_of_the_bonded_atoms_when_clean_eV": -0.2, "largest_move_of_a_slab_atom_Å": 0.15, "wavenumbers_cm-1": "137 189 224 259 272 277", "poses_and_their_eV_above_it_on_the_structures_mesh": [["Si to 6 Mo (×2)", 0.0], ["Si to 4 Mo; Si to 6 Mo", 0.82]], "structure_Å": "Si1 0.00 0.00 0.73; Si2 -1.95 1.81 0.72; Mo(s) -0.99 0.29 -1.58; Mo(s) 1.08 -1.60 -1.41; Mo(s) 0.04 2.66 -0.64; Mo(s) 2.03 0.82 -0.67; Mo(s) -0.94 -2.38 0.04; Mo(s) -2.88 -0.51 0.07; Mo(s) -2.97 2.16 -1.57; Mo(s) -1.98 4.53 -0.68; Mo(s) -4.90 1.35 0.03"}, "doubts": ["Some of these results are doubtful; see the notes after them."], "notes_on_the_results": {"doubts": ["It has Si and Si 2.65 Å apart, well beyond a single bond, so they're neighbours with at most a weak bond, and parting them may be no more than a hop."]}, "run_times": ["a search for a fragment's poses with the learned potential PET-MAD (68 atoms): 99 s on 16 vCPUs (Intel Xeon).", "relaxations with a learned potential, and not DFT (68 atoms): 2 s on one shared H100.", "rev-vdW-DF2 relaxation of a slab, 3 runs (66 to 68 atoms): 29 to 109 s each on 16 vCPUs (AMD EPYC, Intel Xeon).", "rev-vdW-DF2 single point on a slab, with a search for lower electronic states, 3 runs (66 to 68 atoms): 15 to 624 s each on 16 vCPUs (AMD EPYC, Intel Xeon).", "r²SCAN+rVV10 single point on a slab, with a search for lower electronic states, 2 runs (66 to 68 atoms): 109 to 266 s each on 16 vCPUs (AMD EPYC, Intel Xeon).", "optB88-vdW single point on a slab, with a search for lower electronic states, 2 runs (66 to 68 atoms): 31 to 181 s each on 16 vCPUs (AMD EPYC, Intel Xeon).", "RPBE single point on a slab, with a search for lower electronic states, 2 runs (66 to 68 atoms): 29 to 128 s each on 16 vCPUs (AMD EPYC, Intel Xeon).", "rev-vdW-DF2 force constants of an adsorbate by finite differences in the DFT code (68 atoms): 128 s on 16 vCPUs (AMD EPYC)."]}